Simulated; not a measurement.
{"material": "YRh₂ on Si(001)", "family": "metallic compounds on silicon and germanium", "design": {"semiconductor": "Si", "face": "(001)", "contact": "YRh2"}, "name": "YRh₂ on Si(001)", "semiconductor": "Si", "semiconductor_face": "(001)", "contact": "YRh2", "contact_structure": "relaxed from COD 1537870", "contact_space_group": "Fd-3m", "spin": "none, so any magnetic order is left out", "terminating_element": null, "segregated_element": null, "method": "Periodic cells of alternating semiconductor and contact, each with two interfaces and its own orientation of the contact, which takes the strain. The learned potential PET-MAD chose each cell's endings and arrangement. Our DFT code then relaxed all but the semiconductor's middle in r²SCAN (PAW, 480 eV). A barrier joins r²SCAN's Fermi level to the bulk's HSE06 band edges through the electrostatic potential in that middle, with spin–orbit coupling in the valence edge. It and the interface energy are means of the cell's two interfaces. The interface energy is against the bulk semiconductor and the strained contact, whose strain energy is the learned potential's, at the chemical potentials given, and against the pure element for any added atoms. A relaxation has settled once its forces are under 0.12 eV/Å and the next step promises under 0.03 eV, or once they are under 0.35 eV/Å and two steps have gained under 0.03 eV.", "check_against_measurements": {"summary": "This method failed its comparison with measurements on such contacts. Against published barriers of 12 compound contacts on Si and Ge, half of them sputtered nitrides and most with one reading, it was 0.30 eV off (root mean square). The difference between two contacts was 0.36 eV off, which is worse than the 0.26 eV of predicting none, and had the right sign in only 7 of 18 pairs that differ by 0.2 eV or more. Three of the nitrides, including the worst miss, had an amorphous layer at the interface, which the calculation lacks, but it fails without them too. SiGe and interface energies are unchecked. So these values are this method's, and aren't known to be a real contact's.", "properties": {}}, "notes": ["every interface is clean and at 0 K; the search lets the outer 3 to 4 Å of each crystal mix, which for a reactive metal can take up most or all of the contact, as that may be only 11 Å thick", "the search is short and can miss the lowest arrangement, and the barriers have no image lowering or band bending", "the k-mesh is shifted to leave out the zone's centre, so states at a band's very edge aren't sampled; a negative barrier means that the Fermi level lies in the band, and its size is rough", "VASP supplied the band edges' small steps from the k-mesh to the true extrema, and the spin–orbit shift"], "caution": "Some of these results are doubtful; see the notes after them.", "electron_barrier_eV": 0.38, "hole_barrier_eV": 0.74, "hse06_band_gap_eV": 1.12, "interface_energy_J_per_m2": -0.56, "values_are": "means over the cells", "cells_without_a_result": 0, "barrier_standard_error_eV": 0.1, "barrier_standard_error_is": "from the difference between a cell's two interfaces", "chemical_potentials_against_the_elements_eV": {"Si": 0.0, "Y": -1.18, "Rh": -0.59}, "cells": [{"contact_face": "(111)", "contact_strains_percent": [2.6, -1.3], "area_angstrom2": 74.0, "formula": "Rh39Si89Y21", "electron_barrier_eV": 0.33, "hole_barrier_eV": 0.79, "interface_energy_J_per_m2": -0.58, "k_mesh": [6, 2, 1], "largest_force_eV_per_angstrom": 0.057, "relaxation_settled": true, "thickest_mixed_layer_angstrom": 5.0, "contact_atoms": 60, "contact_atoms_over_3.6_angstrom_from_the_semiconductors": 24, "structure_from_the_learned_potential": {"lattice_angstrom": [[3.846, 3.846, 0.0], [-11.539, 7.693, 0.0], [0.682, -2.644, 37.502]], "species": ["Y", "Y", "Y", "Rh", "Rh", "Rh", "Y", "Y", "Y", "Si", "Si", "Si", "Rh", "Si", "Rh", "Rh", "Rh", "Rh", "Si", "Rh", "Si", "Y", "Si", "Si", "Si", "Si", "Y", "Si", "Si", "Si", "Si", "Si", "Si", "Si", "Si", "Si", "Si", "Si", "Si", "Si", "Si", "Si", "Si", "Si", "Si", "Si", "Si", "Si", "Si", "Si", "Si", "Si", "Si", "Si", "Si", "Si", "Si", "Si", "Si", "Si", "Si", "Si", "Si", "Si", "Si", "Si", "Si", "Si", "Si", "Si", "Si", "Si", "Si", "Si", "Si", "Si", "Si", "Si", "Si", "Si", "Si", "Si", "Si", "Si", "Si", "Si", "Si", "Si", "Si", "Si", "Si", "Si", "Si", "Si", "Si", "Si", "Si", "Y", "Si", "Si", "Si", "Si", "Rh", "Rh", "Rh", "Rh", "Y", "Rh", "Si", "Rh", "Si", "Si", "Si", "Y", "Y", "Rh", "Rh", "Rh", "Si", "Y", "Y", "Y", "Rh", "Rh", "Rh", "Rh", "Rh", "Rh", "Rh", "Rh", "Rh", "Y", "Y", "Y", "Rh", "Rh", "Rh", "Y", "Y", "Y", "Rh", "Rh", "Rh", "Rh", "Rh", "Rh", "Rh", "Rh", "Rh"], "cartesian_positions_angstrom": [[-6.549, 4.407, -15.366], [-1.446, 3.319, -15.404], [-7.776, 9.663, -15.282], [-0.603, 6.242, -14.613], [-5.655, 7.397, -14.567], [0.784, 1.227, -14.573], [1.53, 4.178, -14.285], [-8.696, 6.637, -14.31], [-3.622, 5.284, -14.036], [-0.471, 2.224, -12.831], [-1.672, 6.935, -12.654], [-9.243, 9.232, -12.641], [-3.817, 8.296, -12.648], [-6.083, 6.264, -12.548], [-2.764, 2.823, -12.28], [-7.066, 8.335, -12.224], [-0.742, 4.666, -12.205], [-7.12, 11.138, -12.178], [-8.602, 6.551, -11.434], [-5.056, 4.713, -11.046], [-2.775, 5.016, -11.031], [1.874, 4.037, -10.846], [0.828, 1.345, -10.683], [-0.888, 2.976, -10.525], [-0.262, 6.247, -10.293], [-7.3, 9.63, -10.299], [-4.143, 7.507, -10.186], [-6.022, 5.594, -8.962], [-5.402, 9.759, -8.909], [-9.257, 9.543, -8.88], [-2.005, 5.774, -8.807], [-2.223, 2.118, -8.767], [-5.746, 7.643, -7.594], [1.935, 3.864, -7.585], [-2.021, 7.696, -7.438], [-9.509, 7.713, -7.449], [-1.994, 3.929, -7.374], [3.864, 3.856, -6.171], [-3.909, 7.674, -6.1], [-7.612, 7.701, -6.12], [0.016, 3.841, -6.144], [-3.921, 3.859, -6.081], [0.0, 1.923, -4.76], [-7.693, 5.77, -4.76], [-7.693, 9.616, -4.76], [0.0, 5.77, -4.76], [-3.846, 5.77, -4.76], [-5.77, 9.616, -3.4], [-1.923, 5.77, -3.4], [-5.77, 5.77, -3.4], [1.923, 1.923, -3.4], [-1.923, 1.923, -3.4], [-9.616, 7.693, -2.04], [-1.923, 7.693, -2.04], [-5.77, 7.693, -2.04], [1.923, 3.846, -2.04], [-1.923, 3.846, -2.04], [-3.846, 7.693, -0.68], [0.0, 3.846, -0.68], [-3.846, 3.846, -0.68], [-7.693, 7.693, -0.68], [3.846, 3.846, -0.68], [-7.693, 5.77, 0.68], [0.0, 5.77, 0.68], [-3.846, 5.77, 0.68], [-7.693, 9.616, 0.68], [0.0, 1.923, 0.68], [-1.923, 5.77, 2.04], [1.923, 1.923, 2.04], [-1.923, 1.923, 2.04], [-5.77, 5.77, 2.04], [-5.77, 9.616, 2.04], [-1.923, 7.693, 3.4], [1.923, 3.846, 3.4], [-1.923, 3.846, 3.4], [-5.77, 7.693, 3.4], [-9.616, 7.693, 3.4], [0.0, 3.846, 4.76], [-7.693, 7.693, 4.76], [3.846, 3.846, 4.76], [-3.846, 3.846, 4.76], [-3.846, 7.693, 4.76], [-0.06, 5.753, 6.14], [-7.672, 9.605, 6.068], [-0.112, 1.95, 6.122], [-3.788, 5.785, 6.135], [-7.566, 5.75, 6.157], [1.886, 2.037, 7.323], [-5.722, 9.585, 7.39], [-5.622, 5.609, 7.59], [-1.928, 5.806, 7.608], [-2.034, 2.063, 7.556], [-9.812, 7.767, 8.566], [-5.56, 7.625, 8.772], [1.756, 3.931, 8.814], [-2.557, 3.955, 8.983], [-5.216, 3.751, 9.15], [-7.781, 9.613, 9.555], [-0.195, 3.126, 9.736], [-0.049, 0.829, 10.153], [-7.128, 7.07, 10.43], [-4.427, 7.602, 10.875], [-9.449, 7.46, 10.85], [1.799, 3.658, 11.288], [-1.548, 4.278, 11.226], [-2.116, 7.195, 11.402], [0.501, 6.138, 11.761], [-5.86, 5.919, 11.952], [-3.537, 5.371, 11.929], [-6.414, 8.771, 12.102], [-0.222, 2.496, 12.156], [-7.508, 10.968, 12.296], [-8.279, 6.201, 12.409], [-9.24, 9.023, 13.588], [-4.165, 7.604, 13.891], [-2.158, 5.336, 13.864], [-0.768, 0.924, 13.858], [-7.088, 6.87, 14.24], [-2.49, 2.768, 14.571], [-4.893, 4.476, 14.593], [0.304, 3.814, 14.71], [-6.267, 9.92, 14.95], [-0.421, 6.118, 16.228], [0.861, 1.023, 16.203], [-5.582, 7.334, 16.414], [-2.298, 4.226, 16.4], [2.769, 2.918, 16.193], [-7.475, 5.437, 16.386], [-2.995, 6.697, 16.311], [-1.634, 1.61, 16.425], [-8.144, 8.011, 16.342], [-4.926, 4.815, 17.935], [0.215, 3.559, 17.977], [-6.192, 9.954, 18.057], [-2.845, 2.694, 18.492], [-9.228, 9.177, 18.438], [-4.054, 7.794, 18.539], [-1.967, 5.717, 18.992], [3.198, 4.423, 18.948], [-7.089, 6.988, 19.012], [-1.349, 3.133, 20.646], [-7.728, 9.595, 20.677], [-2.604, 8.276, 20.704], [0.566, 5.057, 20.687], [-9.639, 7.649, 20.639], [-4.572, 6.314, 20.688], [-3.923, 3.761, 20.701], [1.223, 2.518, 20.652], [-5.182, 8.927, 20.689]]}, "structure_relaxed_in_r2scan": {"lattice_angstrom": [[3.846, 3.846, 0.0], [-11.539, 7.693, 0.0], [0.729, -2.65, 37.481]], "species": ["Y", "Y", "Y", "Rh", "Rh", "Rh", "Y", "Y", "Y", "Si", "Si", "Si", "Rh", "Si", "Rh", "Rh", "Rh", "Rh", "Si", "Rh", "Si", "Y", "Si", "Si", "Si", "Si", "Y", "Si", "Si", "Si", "Si", "Si", "Si", "Si", "Si", "Si", "Si", "Si", "Si", "Si", "Si", "Si", "Si", "Si", "Si", "Si", "Si", "Si", "Si", "Si", "Si", "Si", "Si", "Si", "Si", "Si", "Si", "Si", "Si", "Si", "Si", "Si", "Si", "Si", "Si", "Si", "Si", "Si", "Si", "Si", "Si", "Si", "Si", "Si", "Si", "Si", "Si", "Si", "Si", "Si", "Si", "Si", "Si", "Si", "Si", "Si", "Si", "Si", "Si", "Si", "Si", "Si", "Si", "Si", "Si", "Si", "Si", "Y", "Si", "Si", "Si", "Si", "Rh", "Rh", "Rh", "Rh", "Y", "Rh", "Si", "Rh", "Si", "Si", "Si", "Y", "Y", "Rh", "Rh", "Rh", "Si", "Y", "Y", "Y", "Rh", "Rh", "Rh", "Rh", "Rh", "Rh", "Rh", "Rh", "Rh", "Y", "Y", "Y", "Rh", "Rh", "Rh", "Y", "Y", "Y", "Rh", "Rh", "Rh", "Rh", "Rh", "Rh", "Rh", "Rh", "Rh"], "cartesian_positions_angstrom": [[-6.594, 4.378, -15.322], [-1.498, 3.284, -15.351], [-7.787, 9.674, -15.206], [-0.669, 6.217, -14.614], [-5.713, 7.351, -14.596], [0.75, 1.261, -14.551], [1.463, 4.162, -14.229], [-8.709, 6.642, -14.257], [-3.681, 5.26, -13.976], [-0.531, 2.151, -12.8], [-1.695, 6.878, -12.62], [-9.248, 9.235, -12.617], [-3.819, 8.283, -12.68], [-6.131, 6.28, -12.547], [-2.819, 2.798, -12.24], [-7.038, 8.367, -12.219], [-0.795, 4.618, -12.152], [-7.132, 11.168, -12.166], [-8.595, 6.631, -11.392], [-5.162, 4.716, -11.065], [-2.871, 5.011, -10.992], [1.882, 4.006, -10.783], [0.881, 1.342, -10.632], [-0.863, 2.94, -10.502], [-0.27, 6.224, -10.27], [-7.224, 9.634, -10.273], [-4.332, 7.498, -10.252], [-6.211, 5.619, -8.953], [-5.212, 9.808, -8.94], [-9.197, 9.528, -8.845], [-2.045, 5.832, -8.834], [-2.23, 2.107, -8.752], [-5.745, 7.658, -7.59], [1.949, 3.86, -7.578], [-2.017, 7.733, -7.436], [-9.491, 7.698, -7.433], [-1.98, 3.96, -7.399], [3.874, 3.848, -6.171], [-3.903, 7.67, -6.098], [-7.597, 7.708, -6.109], [0.024, 3.844, -6.149], [-3.91, 3.855, -6.09], [0.0, 1.923, -4.76], [-7.693, 5.77, -4.76], [-7.693, 9.616, -4.76], [0.0, 5.77, -4.76], [-3.846, 5.77, -4.76], [-5.77, 9.616, -3.4], [-1.923, 5.77, -3.4], [-5.77, 5.77, -3.4], [1.923, 1.923, -3.4], [-1.923, 1.923, -3.4], [-9.616, 7.693, -2.04], [-1.923, 7.693, -2.04], [-5.77, 7.693, -2.04], [1.923, 3.846, -2.04], [-1.923, 3.846, -2.04], [-3.846, 7.693, -0.68], [0.0, 3.846, -0.68], [-3.846, 3.846, -0.68], [-7.693, 7.693, -0.68], [3.846, 3.846, -0.68], [-7.693, 5.77, 0.68], [0.0, 5.77, 0.68], [-3.846, 5.77, 0.68], [-7.693, 9.616, 0.68], [0.0, 1.923, 0.68], [-1.923, 5.77, 2.04], [1.923, 1.923, 2.04], [-1.923, 1.923, 2.04], [-5.77, 5.77, 2.04], [-5.77, 9.616, 2.04], [-1.923, 7.693, 3.4], [1.923, 3.846, 3.4], [-1.923, 3.846, 3.4], [-5.77, 7.693, 3.4], [-9.616, 7.693, 3.4], [0.0, 3.846, 4.76], [-7.693, 7.693, 4.76], [3.846, 3.846, 4.76], [-3.846, 3.846, 4.76], [-3.846, 7.693, 4.76], [-0.059, 5.752, 6.134], [-7.682, 9.605, 6.074], [-0.121, 1.952, 6.116], [-3.798, 5.785, 6.132], [-7.564, 5.757, 6.156], [1.864, 2.048, 7.337], [-5.725, 9.588, 7.385], [-5.631, 5.616, 7.592], [-1.929, 5.816, 7.592], [-2.031, 2.085, 7.55], [-9.821, 7.772, 8.567], [-5.546, 7.627, 8.796], [1.784, 3.957, 8.805], [-2.568, 3.971, 8.97], [-5.195, 3.749, 9.138], [-7.765, 9.628, 9.516], [-0.182, 3.14, 9.724], [-0.004, 0.864, 10.164], [-7.14, 7.127, 10.46], [-4.401, 7.592, 10.874], [-9.474, 7.405, 10.835], [1.805, 3.674, 11.226], [-1.549, 4.266, 11.207], [-2.092, 7.233, 11.403], [0.489, 6.145, 11.735], [-5.822, 5.966, 11.962], [-3.52, 5.393, 11.898], [-6.338, 8.781, 12.118], [-0.22, 2.511, 12.173], [-7.538, 10.954, 12.272], [-8.208, 6.165, 12.399], [-9.24, 8.988, 13.541], [-4.176, 7.562, 13.904], [-2.147, 5.287, 13.824], [-0.686, 0.932, 13.874], [-7.115, 6.866, 14.27], [-2.416, 2.786, 14.504], [-4.874, 4.393, 14.511], [0.379, 3.858, 14.678], [-6.286, 9.934, 14.908], [-0.409, 6.111, 16.213], [0.877, 1.017, 16.26], [-5.588, 7.35, 16.418], [-2.307, 4.204, 16.392], [2.78, 2.891, 16.226], [-7.508, 5.437, 16.417], [-3.007, 6.7, 16.328], [-1.634, 1.619, 16.413], [-8.138, 8.017, 16.372], [-4.917, 4.789, 17.884], [0.193, 3.556, 17.944], [-6.194, 9.965, 18.07], [-2.839, 2.671, 18.52], [-9.228, 9.161, 18.47], [-4.072, 7.777, 18.542], [-1.966, 5.709, 18.972], [3.172, 4.428, 18.961], [-7.069, 6.986, 19.04], [-1.344, 3.111, 20.624], [-7.726, 9.583, 20.698], [-2.595, 8.269, 20.667], [0.555, 5.042, 20.673], [-9.628, 7.648, 20.642], [-4.544, 6.315, 20.697], [-3.907, 3.762, 20.659], [1.229, 2.504, 20.662], [-5.149, 8.926, 20.706]]}}, {"contact_face": "(100)", "contact_strains_percent": [2.6, 2.6], "area_angstrom2": 59.2, "formula": "Rh35Si76Y17", "electron_barrier_eV": 0.43, "hole_barrier_eV": 0.69, "interface_energy_J_per_m2": -0.54, "rough_electron_barriers_at_the_semiconductors_upper_and_lower_faces_from_the_field_in_its_middle_eV": [0.22, 0.64], "k_mesh": [4, 4, 1], "largest_force_eV_per_angstrom": 0.091, "relaxation_settled": true, "thickest_mixed_layer_angstrom": 2.2, "contact_atoms": 52, "contact_atoms_over_3.6_angstrom_from_the_semiconductors": 28, "structure_from_the_learned_potential": {"lattice_angstrom": [[7.693, 0.0, 0.0], [0.0, 7.693, 0.0], [3.302, 3.453, 40.069]], "species": ["Y", "Y", "Rh", "Rh", "Rh", "Rh", "Y", "Y", "Si", "Si", "Si", "Rh", "Si", "Rh", "Rh", "Rh", "Si", "Si", "Si", "Si", "Si", "Si", "Si", "Si", "Si", "Si", "Si", "Si", "Si", "Si", "Si", "Si", "Si", "Si", "Si", "Si", "Si", "Si", "Si", "Si", "Si", "Si", "Si", "Si", "Si", "Si", "Si", "Si", "Si", "Si", "Si", "Si", "Si", "Si", "Si", "Si", "Si", "Si", "Si", "Si", "Si", "Si", "Si", "Si", "Si", "Si", "Si", "Si", "Si", "Si", "Si", "Si", "Si", "Si", "Si", "Si", "Si", "Si", "Si", "Si", "Si", "Si", "Si", "Y", "Si", "Rh", "Si", "Si", "Rh", "Rh", "Si", "Si", "Y", "Y", "Rh", "Rh", "Rh", "Rh", "Y", "Y", "Rh", "Rh", "Rh", "Rh", "Y", "Y", "Rh", "Rh", "Rh", "Rh", "Y", "Y", "Rh", "Rh", "Rh", "Rh", "Y", "Y", "Rh", "Rh", "Rh", "Rh", "Y", "Y", "Rh", "Rh", "Rh", "Rh"], "cartesian_positions_angstrom": [[2.437, 0.989, -16.179], [6.129, 4.704, -16.137], [5.104, 2.009, -15.272], [3.293, 3.834, -15.079], [1.284, 5.734, -15.047], [6.959, 0.085, -14.762], [0.569, 2.902, -14.105], [4.16, 6.619, -14.061], [1.373, -0.012, -13.672], [7.021, 5.702, -13.531], [5.776, 1.487, -13.156], [5.444, 3.906, -13.045], [3.005, 4.046, -12.804], [3.383, 1.684, -12.715], [1.352, 5.586, -12.199], [7.197, 0.042, -11.851], [7.289, 3.967, -11.44], [1.887, 0.362, -11.368], [4.798, 0.206, -11.227], [4.816, 4.4, -10.792], [3.216, 6.149, -10.656], [3.826, 2.27, -10.3], [7.636, 1.903, -10.332], [0.04, 6.023, -10.154], [1.896, 2.001, -8.928], [5.777, 1.822, -8.876], [5.83, 5.56, -8.902], [1.917, 5.909, -8.732], [5.695, 7.566, -7.559], [1.939, 3.898, -7.501], [5.828, 3.732, -7.457], [1.913, 0.134, -7.447], [3.871, 3.843, -6.135], [3.838, 0.01, -6.116], [0.04, 3.839, -6.104], [-0.056, 0.003, -6.153], [3.846, 5.77, -4.76], [3.846, 1.923, -4.76], [0.0, 5.77, -4.76], [0.0, 1.923, -4.76], [5.77, 1.923, -3.4], [5.77, 5.77, -3.4], [1.923, 1.923, -3.4], [1.923, 5.77, -3.4], [5.77, 3.846, -2.04], [5.77, 7.693, -2.04], [1.923, 3.846, -2.04], [1.923, 7.693, -2.04], [0.0, 0.0, -0.68], [0.0, 3.846, -0.68], [3.846, 0.0, -0.68], [3.846, 3.846, -0.68], [0.0, 1.923, 0.68], [0.0, 5.77, 0.68], [3.846, 1.923, 0.68], [3.846, 5.77, 0.68], [1.923, 5.77, 2.04], [1.923, 1.923, 2.04], [5.77, 5.77, 2.04], [5.77, 1.923, 2.04], [1.923, 7.693, 3.4], [1.923, 3.846, 3.4], [5.77, 7.693, 3.4], [5.77, 3.846, 3.4], [3.846, 3.846, 4.76], [3.846, 0.0, 4.76], [0.0, 3.846, 4.76], [0.0, 0.0, 4.76], [3.863, 5.766, 6.135], [3.775, 1.932, 6.126], [7.73, 5.751, 6.171], [7.722, 1.933, 6.061], [5.787, 1.846, 7.329], [5.778, 5.663, 7.517], [1.846, 2.077, 7.525], [1.969, 5.794, 7.547], [1.741, 0.105, 8.775], [5.691, 0.046, 8.79], [5.965, 3.572, 8.838], [2.074, 3.936, 9.054], [3.646, 0.539, 10.052], [3.926, 2.903, 10.216], [7.505, 7.628, 10.314], [4.852, 5.533, 10.403], [0.037, 3.995, 10.431], [1.586, 5.952, 10.483], [0.587, 1.944, 11.533], [3.256, 6.889, 12.083], [3.016, 1.691, 12.109], [6.991, 5.652, 12.088], [4.652, 3.463, 12.523], [0.91, 7.27, 12.585], [1.796, 4.358, 13.053], [5.75, 0.641, 13.043], [4.592, 5.56, 13.588], [0.744, 1.583, 13.848], [6.547, 3.513, 13.883], [2.617, 7.339, 14.239], [3.621, 2.36, 15.065], [7.491, 6.251, 15.09], [4.723, 7.198, 15.804], [0.802, 3.401, 15.8], [2.816, 5.277, 15.804], [6.588, 1.514, 15.751], [5.576, 4.32, 16.694], [1.704, 0.527, 16.881], [6.592, 7.289, 17.676], [2.723, 3.389, 17.683], [0.87, 5.317, 17.653], [4.672, 1.447, 17.647], [7.515, 2.485, 18.584], [3.729, 6.272, 18.555], [0.83, 7.24, 19.491], [4.674, 3.389, 19.486], [6.588, 5.314, 19.433], [2.762, 1.467, 19.529], [1.818, 4.34, 20.408], [5.582, 0.565, 20.407], [2.758, 7.211, 21.326], [6.627, 3.403, 21.312], [4.669, 5.331, 21.29], [0.809, 1.489, 21.308], [3.688, 2.479, 22.307], [7.556, 6.318, 22.058], [4.677, 7.24, 23.182], [0.846, 3.378, 23.196], [2.769, 5.29, 23.185], [6.577, 1.486, 23.195]]}, "structure_relaxed_in_r2scan": {"lattice_angstrom": [[7.693, 0.0, 0.0], [0.0, 7.693, 0.0], [3.353, 3.548, 40.122]], "species": ["Y", "Y", "Rh", "Rh", "Rh", "Rh", "Y", "Y", "Si", "Si", "Si", "Rh", "Si", "Rh", "Rh", "Rh", "Si", "Si", "Si", "Si", "Si", "Si", "Si", "Si", "Si", "Si", "Si", "Si", "Si", "Si", "Si", "Si", "Si", "Si", "Si", "Si", "Si", "Si", "Si", "Si", "Si", "Si", "Si", "Si", "Si", "Si", "Si", "Si", "Si", "Si", "Si", "Si", "Si", "Si", "Si", "Si", "Si", "Si", "Si", "Si", "Si", "Si", "Si", "Si", "Si", "Si", "Si", "Si", "Si", "Si", "Si", "Si", "Si", "Si", "Si", "Si", "Si", "Si", "Si", "Si", "Si", "Si", "Si", "Y", "Si", "Rh", "Si", "Si", "Rh", "Rh", "Si", "Si", "Y", "Y", "Rh", "Rh", "Rh", "Rh", "Y", "Y", "Rh", "Rh", "Rh", "Rh", "Y", "Y", "Rh", "Rh", "Rh", "Rh", "Y", "Y", "Rh", "Rh", "Rh", "Rh", "Y", "Y", "Rh", "Rh", "Rh", "Rh", "Y", "Y", "Rh", "Rh", "Rh", "Rh"], "cartesian_positions_angstrom": [[2.391, 0.912, -16.186], [6.076, 4.586, -16.095], [5.036, 1.934, -15.305], [3.198, 3.774, -15.096], [1.196, 5.586, -15.138], [6.84, 0.038, -14.837], [0.613, 2.807, -14.017], [4.09, 6.588, -14.056], [1.215, -0.205, -13.805], [6.991, 5.691, -13.548], [5.798, 1.481, -13.174], [5.459, 3.902, -13.048], [3.02, 4.063, -12.803], [3.496, 1.748, -12.649], [1.337, 5.574, -12.249], [7.215, 0.01, -11.892], [7.27, 3.942, -11.409], [1.903, 0.347, -11.591], [4.832, 0.206, -11.234], [4.818, 4.432, -10.772], [3.173, 6.2, -10.677], [3.836, 2.291, -10.278], [7.702, 1.855, -10.36], [0.07, 6.001, -10.179], [1.914, 2.017, -8.901], [5.818, 1.838, -8.896], [5.872, 5.584, -8.908], [1.922, 5.926, -8.736], [5.701, 7.59, -7.568], [1.945, 3.912, -7.499], [5.842, 3.742, -7.474], [1.912, 0.14, -7.437], [3.878, 3.844, -6.142], [3.842, 0.012, -6.117], [0.044, 3.844, -6.103], [-0.056, 0.002, -6.149], [3.846, 5.77, -4.76], [3.846, 1.923, -4.76], [0.0, 5.77, -4.76], [0.0, 1.923, -4.76], [5.77, 1.923, -3.4], [5.77, 5.77, -3.4], [1.923, 1.923, -3.4], [1.923, 5.77, -3.4], [5.77, 3.846, -2.04], [5.77, 7.693, -2.04], [1.923, 3.846, -2.04], [1.923, 7.693, -2.04], [0.0, 0.0, -0.68], [0.0, 3.846, -0.68], [3.846, 0.0, -0.68], [3.846, 3.846, -0.68], [0.0, 1.923, 0.68], [0.0, 5.77, 0.68], [3.846, 1.923, 0.68], [3.846, 5.77, 0.68], [1.923, 5.77, 2.04], [1.923, 1.923, 2.04], [5.77, 5.77, 2.04], [5.77, 1.923, 2.04], [1.923, 7.693, 3.4], [1.923, 3.846, 3.4], [5.77, 7.693, 3.4], [5.77, 3.846, 3.4], [3.846, 3.846, 4.76], [3.846, 0.0, 4.76], [0.0, 3.846, 4.76], [0.0, 0.0, 4.76], [3.9, 5.762, 6.116], [3.766, 1.935, 6.14], [7.75, 5.76, 6.167], [7.739, 1.932, 6.073], [5.792, 1.868, 7.326], [5.807, 5.674, 7.516], [1.852, 2.034, 7.569], [2.016, 5.777, 7.513], [1.857, 0.036, 8.828], [5.761, 0.071, 8.804], [5.976, 3.588, 8.845], [2.046, 3.954, 9.045], [3.746, 0.604, 10.088], [3.925, 2.972, 10.237], [7.601, 7.647, 10.276], [4.885, 5.583, 10.419], [0.004, 3.965, 10.468], [1.468, 5.886, 10.602], [0.614, 1.901, 11.555], [3.171, 6.909, 12.076], [3.024, 1.752, 12.112], [6.891, 5.556, 12.192], [4.666, 3.552, 12.532], [0.804, 7.24, 12.613], [1.717, 4.318, 13.111], [5.695, 0.589, 13.065], [4.487, 5.602, 13.665], [0.65, 1.555, 13.882], [6.461, 3.485, 14.014], [2.543, 7.309, 14.254], [3.606, 2.333, 15.044], [7.442, 6.227, 15.122], [4.659, 7.201, 15.866], [0.794, 3.348, 15.886], [2.749, 5.269, 15.857], [6.552, 1.466, 15.833], [5.523, 4.296, 16.718], [1.67, 0.528, 16.881], [6.533, 7.272, 17.722], [2.692, 3.408, 17.729], [0.813, 5.32, 17.685], [4.631, 1.469, 17.683], [7.484, 2.479, 18.604], [3.689, 6.274, 18.58], [0.796, 7.249, 19.514], [4.647, 3.382, 19.511], [6.559, 5.311, 19.475], [2.721, 1.471, 19.539], [1.78, 4.344, 20.439], [5.548, 0.567, 20.441], [2.728, 7.235, 21.344], [6.581, 3.396, 21.316], [4.627, 5.336, 21.272], [0.784, 1.49, 21.329], [3.648, 2.48, 22.358], [7.534, 6.334, 22.119], [4.666, 7.175, 23.168], [0.789, 3.387, 23.182], [2.73, 5.302, 23.158], [6.578, 1.484, 23.188]]}}], "notes_on_the_results": {"notes": ["the chemical potentials given are in the middle of the range that the two crystals allow; the search could add or remove atoms at those, as if from a reservoir, and the interface energy includes what that gained; had the two crystals been their only source, with pure elements left over, the same cells would give about −0.4 J/m², or less if those elements reacted in turn", "in all of its cells the two crystals have mixed, so the interface isn't abrupt: the barrier there is that of the mixed layer found, and not of the contact's own crystal and face, and the interface energy includes the heat of that reaction, as far as this thin cell and short search let it go"]}, "run_times": ["structure search with the learned potential PET-MAD, 2 runs (128 to 149 atoms): 612 to 819 s each on 16 vCPUs (AMD EPYC).", "r²SCAN relaxation in our DFT code, 2 runs (128 to 149 atoms): 92 to 277 s each on 16 vCPUs (AMD EPYC).", "r²SCAN single point in our DFT code (149 atoms): 626 s on 16 vCPUs (AMD EPYC).", "r²SCAN single point in our DFT code (128 atoms): 104 s on 16 vCPUs (AMD EPYC)."]}